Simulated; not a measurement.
{"formula": "C12H34N2Nd2O26P4", "space_group": "P-1", "property": "refractive index and optical absorption", "method": {"name": "r²SCAN+rVV10 by independent particles, moved to HSE06's gap, without excitons, local fields, phonons or spin–orbit coupling", "program": "our DFT code", "known_error": "We have no test with 4f electrons held in the core, and in our tests on 54 other crystals with direct gaps over 1.2 eV, it missed the refractive index measured below the gap by 3% on average."}, "notes": ["The 4f electrons of Nd are held in the core, so every transition from or to them is missing, and the real crystal can absorb light below these onsets.", "The remaining notes are on the crystal's structure and ground state.", "Nd is calculated as trivalent, with its 4f electrons held in the core, so their moment and levels are left out. Its PAW file is pslibrary's, regenerated with an added f projector that was set by agreement with VASP.", "The gap in r²SCAN+rVV10 is usually too narrow, but the 4f levels that are left out, above all Pr's and Tb's, can really lie inside a wide gap, and make the real one narrower still."], "caution": "Some of these results are doubtful; see the notes after them.", "structure": {"cell": {"a": 9.352, "b": 9.659, "c": 9.68, "alpha": 106.56, "beta": 98.91, "gamma": 110.54}, "sites": [["N", "2i", 0.2413, 0.3333, 0.1877], ["H", "2i", 0.0476, 0.1125, 0.1208], ["H", "2i", 0.1122, 0.2387, 0.9605], ["H", "2i", 0.1586, 0.1879, 0.3088], ["H", "2i", 0.1724, 0.3901, 0.2318], ["H", "2i", 0.2571, 0.9034, 0.9126], ["H", "2i", 0.2366, 0.6641, 0.8197], ["H", "2i", 0.3186, 0.2914, -0.0088], ["H", "2i", 0.3264, 0.4717, 0.4869], ["H", "2i", 0.3514, 0.0678, 0.6635], ["H", "2i", 0.383, 0.7961, 0.8008], ["H", "2i", 0.3994, 0.3233, 0.4548], ["H", "2i", 0.4348, 0.8246, 0.5608], ["H", "2i", 0.441, 0.8263, 0.399], ["H", "2i", 0.4373, 0.5519, 0.2862], ["H", "2i", 0.4757, 0.724, 0.1304], ["H", "2i", 0.486, 0.386, 0.2414], ["H", "2i", 0.4942, 0.0399, 0.7472], ["Nd", "2i", 0.0901, 0.7267, 0.316], ["C", "2i", 0.0313, 0.4436, 0.4529], ["C", "2i", 0.0831, 0.0414, 0.5586], ["C", "2i", 0.1692, 0.1713, 0.1951], ["C", "2i", 0.2302, 0.3284, 0.0304], ["C", "2i", 0.4074, 0.4334, 0.2895], ["C", "2i", 0.4184, 0.4394, 0.4488], ["P", "2i", 0.2486, 0.5174, 0.0138], ["P", "2i", 0.2641, 0.0349, 0.148], ["O", "2i", 0.0304, 0.3285, 0.4873], ["O", "2i", 0.0807, 0.4796, 0.3489], ["O", "2i", 0.1069, 0.1544, 0.6738], ["O", "2i", 0.1606, 0.4767, 0.853], ["O", "2i", 0.1591, 0.8913, 0.1738], ["O", "2i", 0.183, 0.9861, 0.5262], ["O", "2i", 0.1896, 0.5948, 0.1358], ["O", "2i", 0.246, 1.0018, 0.9767], ["O", "2i", 0.2718, 0.7641, 0.8021], ["O", "2i", 0.369, 0.7909, 0.4588], ["O", "2i", 0.4291, 0.6229, 0.0385], ["O", "2i", 0.4372, 0.1087, 0.2396], ["O", "2i", 0.4638, 0.1214, 0.7271]], "relaxed_in": "r²SCAN+rVV10", "starting_structure": "a measured one from the Crystallography Open Database"}, "values": {"refractive_index_at_long_wavelengths": 1.58, "electronic_permittivity": 2.5, "refractive_index_at_589_nm": 1.6, "refractive_index_at_589_nm_by_polarisation": {"at 37° from a": 1.56, "at 33° from c": 1.6, "at 47° from b": 1.62}, "birefringence_at_long_wavelengths": 0.049, "birefringence_at_589_nm": 0.052, "abbe_number": 66, "onset_of_direct_absorption_at_1_per_μm_eV": 6.14, "onset_above_band_gap_eV": 0.54, "onset_of_direct_absorption_at_10_per_μm_eV": 6.55, "direct_absorption_at_589_nm_per_μm": 0, "efficiency_of_an_ideal_solar_cell_0.5_μm_thick_by_direct_absorption_percent": 0.0}, "ground_state": {"method": "r²SCAN+rVV10", "program": "our DFT code", "energy_above_hull_meV_per_atom": 138, "magnetic_order_without_4f_moments": "none"}, "notes_on_the_results": {"notes": ["Every transition is moved up by 1.35 eV, which makes the least direct gap 5.61 eV, as in HSE06. That is also its band gap, to within 0.02 eV.", "The transition across r²SCAN+rVV10's least direct gap, at Γ, is forbidden or nearly so: its Kane energy 2|p|²/m is under 0.01 eV. The first transition at that point whose mean Kane energy is 1 eV or more lies 2.87 eV higher.", "Direct absorption that is under 1 per μm, but can still matter in a thick piece, begins at the least direct gap of 5.61 eV.", "Some polarisation reaches 1 per μm at 5.67 eV, but from 5.73 to 6.09 eV none does, and only at 6.74 eV do they all. The first polarisation lies at 18° from c and the last at 45° from a, 75° apart. In between, the strongest absorption falls back to 0.00 per μm, at 5.93 eV.", "Up to 13 eV, the mean ε₂, smoothed by 0.1 eV, has peaks of 0.87 at 6.9 eV, 2.2 at 9.6 eV and 2.3 at 11.2 eV.", "A weaker band lies below the main absorption, and the onset at 1 per μm may be either's.", "The onsets share the error of HSE06's gap. In our tests on crystals other than halides to which it gave 4 to 6 eV, HSE06 missed 14 measured band gaps by 0.4 eV on average, nearly always too narrow, and 28 edges of absorption by as much, either way."]}, "run_times": {"this_property": ["Our DFT code, HSE06 single point with band energies (80 atoms, 8 k-points, bands at 4 k-points): 5.8 min on 32 vCPUs (AMD EPYC).", "Our DFT code, r²SCAN+rVV10 single point with independent-particle optics (80 atoms, 3×3×3 k-mesh, 342 bands, k·p interpolation between the k-points): 56 s on 16 vCPUs (AMD EPYC).", "Our DFT code, r²SCAN+rVV10 single point with independent-particle optics (80 atoms, 3×3×3 k-mesh, 1 k-point for the optics, 128 empty bands): 50 s on 16 vCPUs (AMD EPYC).", "Together these used 3.6 vCPU-hours."]}}